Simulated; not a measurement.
{"formula": "Bi3Al5O12", "space_group": "Ia-3d", "property": "point defect", "of": {"defect": "Al on Bi's site"}, "method": {"name": "DD-RSH-CAM supercell at one k-point, with the atoms held where r²SCAN left them after a search in PBEsol, and corrected for its size", "program": "VASP 6.6.1, with our DFT code for the band gap and the permittivities, and pydefect 0.10.1 for the correction"}, "notes": ["Charges from 0 to −2 were calculated, in a supercell of 80 atoms whose images lie 10.6 Å apart. There, at one mean-value k-point, away from Γ, VASP relaxed ten defect structures with PBEsol, and then, with r²SCAN, the best at each charge that the defect held. A relaxation stops, often at its first step in the second functional, once it is predicted to gain under 4 meV more in the first or 8 meV in the second, and that gain is counted. One that runs out of steps may have up to 50 meV left. The size correction (after Kumagai and Oba) uses a static permittivity of 35.", "VASP then ran DD-RSH-CAM on four of the defect's structures and on the perfect cell, with the atoms held. Those are the states that were stable in r²SCAN or might become so, and the hybrid hasn't tested any other charge. The valence-band top is the perfect cell's highest level, moved by r²SCAN's step from its k-point to the true top, and the gap of 5.2 eV is DD-RSH-CAM's by our DFT code. These values leave out spin–orbit coupling, which narrows the ground state's gap by 0.53 eV. DD-RSH-CAM's share of exact exchange falls from 100% at short range to 22% at long range, which is the inverse of the crystal's electronic permittivity, and is half way between at 0.4 Å.", "Only the nearest neighbours are listed, so longer bonds may be left out.", "In our tests on nine oxides of Zn, Cd or main-group metals, DD-RSH-CAM's gap was always wider than the measured one, by 0.7 eV on average. So this gap may be too wide, and levels may lie nearer one edge or both than is given.", "The remaining notes are on the crystal's structure and ground state.", "With spin–orbit coupling a gap in r²SCAN is usually too narrow, so it needn't be nearer the real one than the gap without."], "caution": "The crystal's structure or ground state is in some doubt; see the notes after the results.", "values": {"host_band_gap_eV": 5.19, "stable_charges": [0, -2], "further_charges_may_be_stable": true, "transition_levels": [{"charges": "0/-2", "above_valence_band_eV": 3.92, "below_conduction_band_eV": 1.27}]}, "structure": {"cell": {"a": 12.269}, "sites": [["Bi", "24c", 0.125, 0, 0.25], ["Al", "16a", 0, 0, 0], ["Al", "24d", 0.375, 0, 0.25], ["O", "96h", 0.0343, 0.0464, 0.6468]], "relaxed_in": "r²SCAN", "starting_structure": "a calculated one from the Alexandria database"}, "ground_state": {"method": "r²SCAN", "program": "our DFT code", "energy_above_hull_meV_per_atom": 59, "magnetic_order": "none"}, "notes_on_the_results": {"notes": ["As the Fermi level rises through the gap, the defect's charge goes from 0 to −2. (0/−2) lies 3.92 eV above the valence-band top and 1.27 eV below the conduction-band bottom. It takes more than one electron at once (negative U), and there the charge −1 lies 0.37 eV higher. No positive state was found to be stable in the gap.", "Counting from the valence-band top, the study from r²SCAN's energies, in HSE06's gap of 4.4 eV, has (0/−2) at 3.52 eV. That puts (0/−2) 0.84 eV below HSE06's conduction-band bottom.", "At a charge of −2, it has 5 O at 1.84 to 1.93 Å, where Bi had 8 O at 2.40 to 2.55 Å (of which 3 O are now 2.94 to 3.43 Å away), and lies 0.8 Å off the site, and one O atom has moved 0.8 Å towards the defect's site. At a charge of 0, it has 5 O at 1.85 to 2.13 Å, where Bi had 8 O at 2.40 to 2.55 Å (of which 3 O are now 2.89 to 3.43 Å away), and lies 0.8 Å off the site.", "No run was made at a positive charge, since the search stops where PBEsol shows no level of the defect's own for more holes, so such a state isn't ruled out.", "The remaining notes are on the crystal's structure and ground state.", "The ground state's band edges weren't searched for again with spin–orbit coupling, so its gap with that may be too wide.", "Without spin–orbit coupling, a wide gap in r²SCAN of an oxide of Bi is typically within about 10% of the measured edge of absorption."], "on_the_method": {"known_error": "This sort of defect wasn't checked systematically, but donors' levels deeper than 0.1 eV were 0.4 eV from measured ones on average, and anion vacancies' 0.2 eV."}}, "run_times": {"this_property": ["Our DFT code, r²SCAN DFPT permittivity and Born charges with their ground state (80 atoms, 3×3×3 k-mesh, further k-points of its own for the field's response): 60 s on 16 vCPUs (AMD EPYC).", "Our DFT code, RPA@r²SCAN dielectric matrix at one q-point with its ground state (80 atoms, 1 k-point, 3,852 empty bands, 100 eV screening cutoff): 4.5 min on 16 vCPUs (AMD EPYC).", "Our DFT code, DD-RSH-CAM single point (80 atoms, 2×2×2 k-mesh): 2.7 min on 32 vCPUs (Intel Xeon).", "Our DFT code, r²SCAN single point (80 atoms, 3×3×3 k-mesh): 10 s on 16 vCPUs (AMD EPYC).", "Our DFT code, HSE06 single point (80 atoms, 2×2×2 k-mesh): 2.2 min on 32 vCPUs (AMD EPYC).", "Our DFT code, r²SCAN single point with band energies (80 atoms, 3×3×3 k-mesh, bands at 4 k-points): 12 s on 16 vCPUs (AMD EPYC).", "Our DFT code, r²SCAN DFPT Γ-point phonons, permittivity and Born charges with their ground state (80 atoms, 3×3×3 k-mesh, further k-points of its own for the field's response): 4.6 min on 16 vCPUs (AMD EPYC).", "pydefect, finite-size charge corrections, 24 runs: 2 to 3 s each on 4 vCPUs, summing to 53 s.", "Its runs, timed or not, include those on the perfect crystal, and the semilocal search for the defect's structures."]}}